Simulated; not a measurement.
{"property": "core-level binding energies and their shifts (XPS)", "surface": "bare CoSi₂(111), ending in a Si–Co–Si trilayer", "species": "NH2 (amino radical), adsorbed whole. Its N is bonded to 1 Co and 1 Si of the surface.", "structure_from": "r²SCAN+rVV10 in our DFT code relaxed it, after a search with a learned potential. It's the lowest structure found in which the adsorbate stays whole, and its reactions, which may lead lower, weren't searched for. In that functional it lies at -3.67 eV from the clean slab and the free adsorbate.", "series": ["Core levels after adsorption of NHx on bare CoSi₂(111), ending in a Si–Co–Si trilayer, changing the number of H", "Core levels after adsorption of the radicals CH3, NH2, OH and F on bare CoSi₂(111), ending in a Si–Co–Si trilayer, changing the element", "Core levels after adsorption of NH2 on bare silicides and aluminides, changing the compound"], "slab": "The slab was cut from the bulk crystal, with 3 Si–Co–Si trilayers. The lowest is held at the bulk's places. Here its cell has 54 Si, 27 Co, N and 2 H in all, on 1.10 nm², which makes 0.91 of the added species per nm².", "definition": "A binding energy is the energy that takes one electron out of that atom's core shell, with the other electrons relaxed and the nuclei held, as in the main line of an X-ray photoelectron spectrum (XPS). It counts from the Fermi level. For a shift from a gas, the clean face's work function is added. A shift is this line less the other, so that a positive one is a higher binding energy. Its initial-state part is the change in the depth of the shell's Kohn–Sham level without a hole, and its final-state part is the rest, which is negative where the hole is better screened. Satellites, multiplets and vibrations are left out.", "method": "Plane-wave PAW DFT in VASP 6.6.1, in r²SCAN, RPBE and PBEsol, all on that one structure, with a cutoff of 450 eV, real-space projectors, Gaussian smearing of 0.15 eV, a shifted 3×3 mesh, and the Coulomb kernel cut off across the vacuum. The PAW files are Si_GW, Co, N_GW and H. Each energy is the difference of two self-consistent total energies, with and without the hole (ΔSCF). The hole is spherical and has no spin, and the rest of the core is frozen. The runs have no spin. The electron goes to the Fermi level. Our own classical correction, for a charge and its mirror image with the calculated dipole, takes out the repulsion of the hole's periodic images. Charges are Bader's, from critic2, and count the hole's own. They're only a rough guide to a shift, since a hole makes its atom's basin swell, and the border between two atoms of one element moves easily. So a species' gain of Bader electrons overstates what the hole draws from the slab, most of all where its atom is bonded to the surface. A bond here is a distance within about 0.4 Å of the sum of two covalent radii.", "scale": "The calculation gives only differences, so each functional is made to match one measured line of each element, which no shift depends on: N 1s at 405.52 eV in NH3 gas (as given by Jana and Herbert, 2023); Co 2p3/2 at 778.06 eV from the Fermi level in CoTe₂ (as given by Shelke et al., 2025); Si 2p3/2 at 107.1 eV in SiH4 gas (our estimate from the 107.3 eV that Ozaki et al., 2016 give for Si 2p, which we take for the doublet's centre).", "known_errors": "Our lab check was on faces of metals, clean and with atoms or small molecules. r²SCAN missed 19 measured shifts of the substrate's own top atoms by 0.07 eV on average, or 20% of their mean size (RPBE by 0.06 eV and PBEsol by 0.06 eV), and by 0.1 at most, and had the right sign in 15 of the 15 of 0.2 eV or more. It missed 34 binding energies by 0.20 eV on average, or 0.05% (RPBE by 0.26 eV and PBEsol by 0.27 eV), and by 0.7 at most. In a change of those from one species or surface to another it missed by 0.29 eV, or 23% of the changes' mean size. That met our own marks. It had no case like this one, with such a species on this sort of substrate, so these values' errors may be larger. The scale of Co is set in a metallic crystal, and carries over to other materials less well. On such scales r²SCAN's binding energies of gases were off from measurements by -0.1 to +0.1 eV for Sn, -1.2 to -0.3 eV for Ti, -1.1 to -0.3 eV for Cr, +0.3 to +0.4 eV for Fe and +0.2 to +0.9 eV for Co (at most 0.3%), and no other element was tested. A distance between such a line and another element's has that error too, and shifts between like compounds should be surer. On the molecules by which we chose the PAW files, r²SCAN's shifts differed on average from those of all-electron PySCF, whose whole core relaxes, by 0.04 eV for N (1%; 8 molecules; 0.02 eV in the final-state part alone), 0.04 eV for Co (5%; 2 molecules; 0.17 eV in the final-state part alone) and 0.18 eV for Si (7%; 6 molecules; 0.11 eV in the final-state part alone). In tests on Al, Cu or Ru, a line moved by 0.02 eV on average and 0.07 at most with the holes twice as far apart, at the same coverage (6 holes, in PBEsol); by 0.01 eV on average and 0.02 at most with a finer k-mesh (6 holes, in PBEsol); by 0.04 eV on average and 0.14 at most with a cutoff of 600 eV and exact projectors (6 holes, in r²SCAN). At the top of a tall species the holes' distance moved one by 0.11 eV. No thicker slab of a metal was tested. No shift of a surface species from a free molecule was checked against measurements, and such a one also has the error of the face's vacuum level. The lines are for this coverage, and include the field of the species in the other cells. In three PBEsol tests outside metals, a quarter of the coverage moved a line by 0.14 to 0.37 eV, or 14 to 27% of the species' change to the vacuum level. A line also depends on its structure: bonds 0.02 Å shorter moved one molecule's Hf 4f by 0.22 eV.", "substrate": {"about": "Its own lines are of a hole in a supercell of 81 atoms of the bulk crystal, at the slab's calculated lattice. The scales' crystals have lattices of their own, so even a pure metal's line can differ a little from the one that sets its scale.", "binding_energy_eV": {"Co 2p3/2": {"r²SCAN": 778.54, "RPBE": 778.61, "PBEsol": 778.59}, "Si 2p3/2": {"r²SCAN": 99.39, "RPBE": 99.5, "PBEsol": 99.58}}, "clean_face's_work_function_eV": {"r²SCAN": 5.29, "RPBE": 5.06, "PBEsol": 5.2}, "work_function_with_the_species_in_r²SCAN_eV": 4.71}, "lines": [{"line": "N 1s", "atom": "N1", "which_is": "N in NH2, bonded to 2 H, and to Si and Co of the surface", "atoms_like_it_with_itself": 1, "bond_lengths_ang": {"H": [1.01, 1.01], "surface Si": [1.77], "surface Co": [2.06]}, "height_over_the_clean_face's_outermost_heavy_atom_ang": 1.3, "binding_energy_eV": {"r²SCAN": 398.71, "RPBE": 398.74, "PBEsol": 398.83}, "shifts": [{"from": "free NH3's N bonded to 3 H", "eV": {"r²SCAN": -1.52, "RPBE": -1.72, "PBEsol": -1.49}, "initial-state_part_in_r²SCAN_eV": 2.67, "final-state_part_in_r²SCAN_eV": -4.19}], "in_r²SCAN": {"bader_charge_without_and_with_the_hole_e": [-1.54, -1.4], "species'_gain_of_bader_electrons_with_the_hole": 0.44, "correction_for_the_hole's_images_already_included_eV": -0.01}}, {"line": "Co 2p3/2", "atom": "Co2", "which_is": "surface Co bonded to 7 Si, and to N of the species", "atoms_like_it_with_itself": 1, "bond_lengths_ang": {"Si": "2.29 to 2.41", "species N": [2.06]}, "height_over_the_clean_face's_outermost_heavy_atom_ang": -0.5, "binding_energy_eV": {"r²SCAN": 778.34, "RPBE": 778.4, "PBEsol": 778.41}, "shifts": [{"from": "the substrate's own line", "eV": {"r²SCAN": -0.2, "RPBE": -0.21, "PBEsol": -0.18}, "initial-state_part_in_r²SCAN_eV": 0.0, "final-state_part_in_r²SCAN_eV": -0.2}], "in_r²SCAN": {"bader_charge_without_and_with_the_hole_e": [-0.68, -0.47], "correction_for_the_hole's_images_already_included_eV": 0.0}}, {"line": "Si 2p3/2", "atom": "Si3", "which_is": "surface Si bonded to 3 Co and 3 Si, and to N of the species", "atoms_like_it_with_itself": 1, "bond_lengths_ang": {"Co": [2.22, 2.22, 2.34], "Si": [2.55, 2.6, 2.6], "species N": [1.77]}, "height_over_the_clean_face's_outermost_heavy_atom_ang": -0.1, "binding_energy_eV": {"r²SCAN": 99.47, "RPBE": 99.55, "PBEsol": 99.64}, "shifts": [{"from": "the substrate's own line", "eV": {"r²SCAN": 0.08, "RPBE": 0.05, "PBEsol": 0.06}, "initial-state_part_in_r²SCAN_eV": 0.03, "final-state_part_in_r²SCAN_eV": 0.05}], "in_r²SCAN": {"bader_charge_without_and_with_the_hole_e": [1.13, 0.27], "correction_for_the_hole's_images_already_included_eV": 0.0}}], "agreement_of_the_functionals": {"shifts_whose_sign_they_agree_on": 2, "shifts_whose_sign_they_disagree_on": 0, "other_shifts_within_0.1_eV_of_zero_in_one_or_more": 1, "their_mean_span": "0.09 eV, or 16% of the shifts' mean size"}, "clean_face's_top_atoms'_binding_energies_in_r²SCAN_eV": ["Si bonded to 3 Co and 3 Si, 0.0 Å deep: 98.54", "Co bonded to 7 Si, 0.7 Å deep: 778.24", "Si bonded to 4 Co and 3 Si, 1.4 Å deep: 99.23", "Si bonded to 4 Co, 2.9 Å deep: 99.33"], "structure": {"about": "In Å, with z along the outward normal. The atoms with lines are numbered, and the rest of the species and the slab's nearest atoms follow.", "cell_ang": [[11.259, 0.0, 0.0], [-5.629, 9.75, 0.0], [0.0, 0.0, 20.0]], "atoms": ["N1 0.00 0.00 0.00", "Co2 -0.98 0.56 -1.72", "Si3 1.02 -0.59 -1.33", "H 0.34 0.77 0.57", "H -0.50 -0.68 0.57", "Co 0.94 -2.70 -2.01", "Co 2.81 0.54 -2.00", "Si -2.92 -0.55 -1.25", "Si -0.98 2.81 -1.25", "Si -2.80 1.62 -2.69", "Si -0.95 -1.60 -2.69", "Si 0.91 1.62 -2.69", "Si -0.96 0.55 -4.13", "Si 2.86 -1.65 -2.73"]}, "run_times": ["the ground state of a slab in VASP, in PBEsol and then RPBE and then r²SCAN (84 atoms): 1,205 s on 16 vCPUs (AMD EPYC).", "a core hole of a slab in VASP, in PBEsol and then RPBE and then r²SCAN, 3 runs (84 atoms): 1,314 to 1,377 s each on 16 vCPUs (AMD EPYC)."]}